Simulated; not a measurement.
{"series": "On CdF₂(111), one Cd atom takes 2 of an anionic ligand in exchange for the surface's halide", "what_changes": "the ligand", "about": "These values are gathered from the members' own records, and the series may have further members that aren't given here. A pair of members is compared in the methods that have both. The methods disagree on it if two put it in opposite orders, each by more than any stated margin, and it's otherwise too close to tell if one is within that margin. Signs are counted likewise. A percentage is null where the mean size is within the margin. Agreement between methods doesn't show that they're right.", "quantities": [{"quantity": "the energy to take up the last ligand from its acid, in eV", "methods_and_checks": ["A model of a step in thermal atomic layer etching. Materials and reagents are varied systematically, so this pair needn't be a known or workable etch. Each value is the energy of its equation's right side less the left, so a large positive one is a very unfavourable step. What isn't in square brackets is a gas. Each gas is the one written molecule, though some would condense or form dimers, as those of Al and Ga do strongly. Plane-wave PAW DFT, with no zero-point terms. Learned potentials proposed the structures, r²SCAN+rVV10 converged them, and any other method is a single point on those. RPBE has no dispersion term, so can put a state that dispersion binds, as it does a large adsorbed molecule, far too high. This sort missed our check against the temperatures at which chlorosilanes and TiCl₄ begin to etch fluoride powders, which tests only an order. Over 17 cases, the energy of an atom's whole removal from one flat face in r²SCAN+rVV10 put 28 of 38 like pairs (74%) in the measured order, where the mark was 75% and chance gives 50%. Those cases rest on seven slabs, and no other ligand or sort of surface was tested. With two or more ligands on the atom, one search alone can miss a far lower form. "], "members": [{"member": "Br", "note": "[Cd with 1 Br] + HBr → [Cd with 2 Br] + HF.", "r²SCAN+rVV10": -0.95, "HSE06-D3(BJ)": -1.15, "rev-vdW-DF2": -0.91, "RPBE": -0.65, "ωB97M-V": -0.94}, {"member": "CH₃", "note": "[Cd with 1 CH₃] + CH₄ → [Cd with 2 CH₃] + HF. With 2 CH₃, a ligand is mainly bonded to a neighbouring Cd atom. By a learned potential, the surface with 2 CH₃ on its Cd atom and 2 F fewer is metastable by about 3.8 eV.", "r²SCAN+rVV10": 2.53, "HSE06-D3(BJ)": 2.16, "rev-vdW-DF2": 2.02, "RPBE": 1.69, "ωB97M-V": 2.55}, {"member": "Cl", "note": "[Cd with 1 Cl] + HCl → [Cd with 2 Cl] + HF.", "r²SCAN+rVV10": -0.71, "HSE06-D3(BJ)": -0.86, "rev-vdW-DF2": -0.69, "RPBE": -0.48, "ωB97M-V": -0.72}, {"member": "C₂H₅", "note": "One of its states wasn't found as a sound minimum, though it may have one."}, {"member": "H", "note": "One of its states wasn't found as a sound minimum, though it may have one."}, {"member": "HCOO", "note": "[Cd with 1 HCOO] + HCOOH → [Cd with 2 HCOO] + HF. By a learned potential, the surface with 2 HCOO on its Cd atom and 2 F fewer is metastable by about 1.3 eV.", "r²SCAN+rVV10": -0.28, "HSE06-D3(BJ)": -0.31, "rev-vdW-DF2": -0.2, "RPBE": 0.22, "ωB97M-V": -0.27}, {"member": "I", "note": "[Cd with 1 I] + HI → [Cd with 2 I] + HF.", "r²SCAN+rVV10": -1.05, "HSE06-D3(BJ)": -1.35, "rev-vdW-DF2": -1.03, "RPBE": -0.7, "ωB97M-V": -1.05}, {"member": "Me₂amd", "note": "[Cd with 1 Me₂amd] + H(Me₂amd) → [Cd with 2 Me₂amd] + HF. Me₂amd is N,N'-dimethylacetamidinate. By a learned potential, the surface with 2 Me₂amd on its Cd atom and 2 F fewer is metastable by about 0.8 eV.", "r²SCAN+rVV10": 0.14, "HSE06-D3(BJ)": 0.07, "rev-vdW-DF2": 0.16, "RPBE": 1.29, "ωB97M-V": 0.13}, {"member": "NMe₂", "note": "[Cd with 1 NMe₂] + HNMe₂ → [Cd with 2 NMe₂] + HF. NMe₂ is dimethylamide. By a learned potential, the surface with 2 NMe₂ on its Cd atom and 2 F fewer is metastable by about 2.3 eV.", "r²SCAN+rVV10": 1.14, "HSE06-D3(BJ)": 1.04, "rev-vdW-DF2": 1.01, "RPBE": 1.61}, {"member": "OCH₃", "note": "[Cd with 1 OCH₃] + CH₃OH → [Cd with 2 OCH₃] + HF. By a learned potential, the surface with 2 OCH₃ on its Cd atom and 2 F fewer is metastable by about 0.8 eV.", "r²SCAN+rVV10": 0.33, "HSE06-D3(BJ)": 0.27, "rev-vdW-DF2": 0.23, "RPBE": 0.49, "ωB97M-V": 0.33}, {"member": "acac", "note": "[Cd with 1 acac] + Hacac → [Cd with 2 acac] + HF. acac is acetylacetonate.", "r²SCAN+rVV10": 0.1, "HSE06-D3(BJ)": 0.06, "rev-vdW-DF2": 0.21, "RPBE": 1.02, "ωB97M-V": 0.04}, {"member": "hfac", "note": "[Cd with 1 hfac] + Hhfac → [Cd with 2 hfac] + HF. hfac is hexafluoroacetylacetonate.", "r²SCAN+rVV10": -0.39, "HSE06-D3(BJ)": -0.06, "rev-vdW-DF2": 0.03, "RPBE": 1.65, "ωB97M-V": -0.38}], "agreement": {"margin": 0.03, "all methods but RPBE": {"on_each_member's_sign": {"agree": 9, "disagree": 0, "too_close_to_tell": 1}, "on_each_pair's_order": {"agree": 42, "disagree": 2, "too_close_to_tell": 1}}, "all methods": {"on_each_member's_sign": {"agree": 8, "disagree": 2}, "on_each_pair's_order": {"agree": 37, "disagree": 8}}, "HSE06-D3(BJ) against r²SCAN+rVV10": {"on_each_member's_sign": {"agree": 10, "disagree": 0}, "on_each_pair's_order": {"agree": 43, "disagree": 1, "too_close_to_tell": 1}, "mean_difference": -0.099, "mean_absolute_difference_as_percent_of_the_mean_size": 21.7, "mean_absolute_difference_in_changes_between_members_as_percent_of_their_mean_size": 17.2}, "rev-vdW-DF2 against r²SCAN+rVV10": {"on_each_member's_sign": {"agree": 9, "disagree": 0, "too_close_to_tell": 1}, "on_each_pair's_order": {"agree": 42, "disagree": 2, "too_close_to_tell": 1}, "mean_difference": -0.003, "mean_absolute_difference_as_percent_of_the_mean_size": 19.0, "mean_absolute_difference_in_changes_between_members_as_percent_of_their_mean_size": 20.4}, "ωB97M-V against r²SCAN+rVV10": {"on_each_member's_sign": {"agree": 9, "disagree": 0}, "on_each_pair's_order": {"agree": 36, "disagree": 0}, "mean_difference": -0.00333, "mean_absolute_difference_as_percent_of_the_mean_size": 2.0, "mean_absolute_difference_in_changes_between_members_as_percent_of_their_mean_size": 2.1}, "RPBE against r²SCAN+rVV10": {"on_each_member's_sign": {"agree": 8, "disagree": 2}, "on_each_pair's_order": {"agree": 38, "disagree": 7}, "mean_difference": 0.528, "mean_absolute_difference_as_percent_of_the_mean_size": 91.3, "mean_absolute_difference_in_changes_between_members_as_percent_of_their_mean_size": 68.5}}}, {"quantity": "the energy for the atom to leave with its ligands, in eV", "methods_and_checks": ["A model of a step in thermal atomic layer etching. Materials and reagents are varied systematically, so this pair needn't be a known or workable etch. Each value is the energy of its equation's right side less the left, so a large positive one is a very unfavourable step. What isn't in square brackets is a gas. Each gas is the one written molecule, though some would condense or form dimers, as those of Al and Ga do strongly. Plane-wave PAW DFT, with no zero-point terms. Learned potentials proposed the structures, r²SCAN+rVV10 converged them, and any other method is a single point on those. RPBE has no dispersion term, so can put a state that dispersion binds, as it does a large adsorbed molecule, far too high. This sort missed our check against the temperatures at which chlorosilanes and TiCl₄ begin to etch fluoride powders, which tests only an order. Over 17 cases, the energy of an atom's whole removal from one flat face in r²SCAN+rVV10 put 28 of 38 like pairs (74%) in the measured order, where the mark was 75% and chance gives 50%. Those cases rest on seven slabs, and no other ligand or sort of surface was tested. With two or more ligands on the atom, one search alone can miss a far lower form. "], "members": [{"member": "Br", "note": "[Cd with 2 Br] → [vacancy] + CdBr₂.", "r²SCAN+rVV10": 4.6, "HSE06-D3(BJ)": 4.21, "rev-vdW-DF2": 3.65, "RPBE": 1.8, "ωB97M-V": 4.44}, {"member": "CH₃", "note": "[Cd with 2 CH₃] → [vacancy] + Cd(CH₃)₂. With 2 CH₃, a ligand is mainly bonded to a neighbouring Cd atom. By a learned potential, the surface with 2 CH₃ on its Cd atom and 2 F fewer is metastable by about 3.8 eV.", "r²SCAN+rVV10": 1.61, "HSE06-D3(BJ)": 1.39, "rev-vdW-DF2": 1.23, "RPBE": 0.13, "ωB97M-V": 1.42}, {"member": "Cl", "note": "[Cd with 2 Cl] → [vacancy] + CdCl₂.", "r²SCAN+rVV10": 4.61, "HSE06-D3(BJ)": 4.15, "rev-vdW-DF2": 3.65, "RPBE": 1.89, "ωB97M-V": 4.47}, {"member": "C₂H₅", "note": "One of its states wasn't found as a sound minimum, though it may have one."}, {"member": "H", "note": "One of its states wasn't found as a sound minimum, though it may have one."}, {"member": "HCOO", "note": "[Cd with 2 HCOO] → [vacancy] + Cd(HCOO)₂. By a learned potential, the surface with 2 HCOO on its Cd atom and 2 F fewer is metastable by about 1.3 eV.", "r²SCAN+rVV10": 4.48, "HSE06-D3(BJ)": 4.02, "rev-vdW-DF2": 3.48, "RPBE": 1.51, "ωB97M-V": 4.41}, {"member": "I", "note": "[Cd with 2 I] → [vacancy] + CdI₂.", "r²SCAN+rVV10": 4.55, "HSE06-D3(BJ)": 4.28, "rev-vdW-DF2": 3.64, "RPBE": 1.64, "ωB97M-V": 4.39}, {"member": "Me₂amd", "note": "[Cd with 2 Me₂amd] → [vacancy] + Cd(Me₂amd)₂. By a learned potential, the surface with 2 Me₂amd on its Cd atom and 2 F fewer is metastable by about 0.8 eV.", "r²SCAN+rVV10": 4.35, "HSE06-D3(BJ)": 3.84, "rev-vdW-DF2": 3.43, "RPBE": 0.33, "ωB97M-V": 4.26}, {"member": "NMe₂", "note": "[Cd with 2 NMe₂] → [vacancy] + Cd(NMe₂)₂. By a learned potential, the surface with 2 NMe₂ on its Cd atom and 2 F fewer is metastable by about 2.3 eV.", "r²SCAN+rVV10": 3.98, "HSE06-D3(BJ)": 3.51, "rev-vdW-DF2": 3.1, "RPBE": 0.8}, {"member": "OCH₃", "note": "[Cd with 2 OCH₃] → [vacancy] + Cd(OCH₃)₂. By a learned potential, the surface with 2 OCH₃ on its Cd atom and 2 F fewer is metastable by about 0.8 eV.", "r²SCAN+rVV10": 4.98, "HSE06-D3(BJ)": 4.51, "rev-vdW-DF2": 4.1, "RPBE": 2.37, "ωB97M-V": 4.99}, {"member": "acac", "note": "[Cd with 2 acac] → [vacancy] + Cd(acac)₂.", "r²SCAN+rVV10": 3.9, "HSE06-D3(BJ)": 3.4, "rev-vdW-DF2": 2.85, "RPBE": -0.12, "ωB97M-V": 3.81}, {"member": "hfac", "note": "[Cd with 2 hfac] → [vacancy] + Cd(hfac)₂.", "r²SCAN+rVV10": 4.1, "HSE06-D3(BJ)": 3.17, "rev-vdW-DF2": 2.77, "RPBE": -0.72, "ωB97M-V": 3.95}], "agreement": {"margin": 0.03, "all methods but RPBE": {"on_each_member's_sign": {"agree": 10, "disagree": 0}, "on_each_pair's_order": {"agree": 38, "disagree": 4, "too_close_to_tell": 3}}, "all methods": {"on_each_member's_sign": {"agree": 8, "disagree": 2}, "on_each_pair's_order": {"agree": 35, "disagree": 8, "too_close_to_tell": 2}}, "HSE06-D3(BJ) against r²SCAN+rVV10": {"on_each_member's_sign": {"agree": 10, "disagree": 0}, "on_each_pair's_order": {"agree": 40, "disagree": 4, "too_close_to_tell": 1}, "mean_difference": -0.468, "mean_absolute_difference_as_percent_of_the_mean_size": 11.4, "mean_absolute_difference_in_changes_between_members_as_percent_of_their_mean_size": 21.7}, "rev-vdW-DF2 against r²SCAN+rVV10": {"on_each_member's_sign": {"agree": 10, "disagree": 0}, "on_each_pair's_order": {"agree": 40, "disagree": 2, "too_close_to_tell": 3}, "mean_difference": -0.926, "mean_absolute_difference_as_percent_of_the_mean_size": 22.5, "mean_absolute_difference_in_changes_between_members_as_percent_of_their_mean_size": 26.4}, "ωB97M-V against r²SCAN+rVV10": {"on_each_member's_sign": {"agree": 9, "disagree": 0}, "on_each_pair's_order": {"agree": 33, "disagree": 0, "too_close_to_tell": 3}, "mean_difference": -0.116, "mean_absolute_difference_as_percent_of_the_mean_size": 2.9, "mean_absolute_difference_in_changes_between_members_as_percent_of_their_mean_size": 7.6}, "RPBE against r²SCAN+rVV10": {"on_each_member's_sign": {"agree": 8, "disagree": 2}, "on_each_pair's_order": {"agree": 39, "disagree": 5, "too_close_to_tell": 1}, "mean_difference": -3.15, "mean_absolute_difference_as_percent_of_the_mean_size": 76.6, "mean_absolute_difference_in_changes_between_members_as_percent_of_their_mean_size": 119.4}}}, {"quantity": "the energy of the whole removal from this site, in eV", "methods_and_checks": ["A model of a step in thermal atomic layer etching. Materials and reagents are varied systematically, so this pair needn't be a known or workable etch. Each value is the energy of its equation's right side less the left, so a large positive one is a very unfavourable step. What isn't in square brackets is a gas. Each gas is the one written molecule, though some would condense or form dimers, as those of Al and Ga do strongly. Plane-wave PAW DFT, with no zero-point terms. Learned potentials proposed the structures, r²SCAN+rVV10 converged them, and any other method is a single point on those. RPBE has no dispersion term, so can put a state that dispersion binds, as it does a large adsorbed molecule, far too high. This sort missed our check against the temperatures at which chlorosilanes and TiCl₄ begin to etch fluoride powders, which tests only an order. Over 17 cases, the energy of an atom's whole removal from one flat face in r²SCAN+rVV10 put 28 of 38 like pairs (74%) in the measured order, where the mark was 75% and chance gives 50%. Those cases rest on seven slabs, and no other ligand or sort of surface was tested. With two or more ligands on the atom, one search alone can miss a far lower form. "], "members": [{"member": "Br", "note": "[surface] + 2 HBr → [vacancy] + CdBr₂ + 2 HF.", "r²SCAN+rVV10": 2.63, "HSE06-D3(BJ)": 1.84, "rev-vdW-DF2": 1.76, "RPBE": 0.42, "ωB97M-V": 2.49}, {"member": "CH₃", "note": "[surface] + 2 CH₄ → [vacancy] + Cd(CH₃)₂ + 2 HF.", "r²SCAN+rVV10": 6.28, "HSE06-D3(BJ)": 5.46, "rev-vdW-DF2": 5.14, "RPBE": 3.86, "ωB97M-V": 6.1}, {"member": "Cl", "note": "[surface] + 2 HCl → [vacancy] + CdCl₂ + 2 HF.", "r²SCAN+rVV10": 3.13, "HSE06-D3(BJ)": 2.38, "rev-vdW-DF2": 2.23, "RPBE": 0.9, "ωB97M-V": 2.99}, {"member": "C₂H₅", "note": "[surface] + 2 C₂H₆ → [vacancy] + Cd(C₂H₅)₂ + 2 HF.", "r²SCAN+rVV10": 6.5, "HSE06-D3(BJ)": 5.69, "rev-vdW-DF2": 5.34, "RPBE": 4.11, "ωB97M-V": 6.36}, {"member": "H", "note": "[surface] + 2 H₂ → [vacancy] + CdH₂ + 2 HF.", "r²SCAN+rVV10": 5.25, "HSE06-D3(BJ)": 4.36, "rev-vdW-DF2": 4.21, "RPBE": 2.79, "ωB97M-V": 5.0}, {"member": "HCOO", "note": "[surface] + 2 HCOOH → [vacancy] + Cd(HCOO)₂ + 2 HF.", "r²SCAN+rVV10": 3.92, "HSE06-D3(BJ)": 3.41, "rev-vdW-DF2": 3.1, "RPBE": 1.92, "ωB97M-V": 3.88}, {"member": "I", "note": "[surface] + 2 HI → [vacancy] + CdI₂ + 2 HF.", "r²SCAN+rVV10": 2.28, "HSE06-D3(BJ)": 1.45, "rev-vdW-DF2": 1.44, "RPBE": 0.09, "ωB97M-V": 2.14}, {"member": "Me₂amd", "note": "[surface] + 2 H(Me₂amd) → [vacancy] + Cd(Me₂amd)₂ + 2 HF.", "r²SCAN+rVV10": 4.64, "HSE06-D3(BJ)": 4.0, "rev-vdW-DF2": 3.75, "RPBE": 2.7, "ωB97M-V": 4.58}, {"member": "NMe₂", "note": "[surface] + 2 HNMe₂ → [vacancy] + Cd(NMe₂)₂ + 2 HF.", "r²SCAN+rVV10": 6.11, "HSE06-D3(BJ)": 5.44, "rev-vdW-DF2": 4.98, "RPBE": 3.87, "ωB97M-V": 6.09}, {"member": "OCH₃", "note": "[surface] + 2 CH₃OH → [vacancy] + Cd(OCH₃)₂ + 2 HF.", "r²SCAN+rVV10": 5.62, "HSE06-D3(BJ)": 5.03, "rev-vdW-DF2": 4.53, "RPBE": 3.3, "ωB97M-V": 5.63}, {"member": "acac", "note": "[surface] + 2 Hacac → [vacancy] + Cd(acac)₂ + 2 HF.", "r²SCAN+rVV10": 3.96, "HSE06-D3(BJ)": 3.37, "rev-vdW-DF2": 3.24, "RPBE": 2.09, "ωB97M-V": 3.77}, {"member": "hfac", "note": "[surface] + 2 Hhfac → [vacancy] + Cd(hfac)₂ + 2 HF.", "r²SCAN+rVV10": 3.61, "HSE06-D3(BJ)": 3.05, "rev-vdW-DF2": 2.92, "RPBE": 1.79, "ωB97M-V": 3.48}], "agreement": {"margin": 0.03, "all methods but RPBE": {"on_each_member's_sign": {"agree": 12, "disagree": 0}, "on_each_pair's_order": {"agree": 64, "disagree": 1, "too_close_to_tell": 1}}, "all methods": {"on_each_member's_sign": {"agree": 12, "disagree": 0}, "on_each_pair's_order": {"agree": 64, "disagree": 1, "too_close_to_tell": 1}}, "HSE06-D3(BJ) against r²SCAN+rVV10": {"on_each_member's_sign": {"agree": 12, "disagree": 0}, "on_each_pair's_order": {"agree": 64, "disagree": 1, "too_close_to_tell": 1}, "mean_difference": -0.704, "mean_absolute_difference_as_percent_of_the_mean_size": 15.7, "mean_absolute_difference_in_changes_between_members_as_percent_of_their_mean_size": 8.6}, "rev-vdW-DF2 against r²SCAN+rVV10": {"on_each_member's_sign": {"agree": 12, "disagree": 0}, "on_each_pair's_order": {"agree": 66, "disagree": 0}, "mean_difference": -0.941, "mean_absolute_difference_as_percent_of_the_mean_size": 20.9, "mean_absolute_difference_in_changes_between_members_as_percent_of_their_mean_size": 11.2}, "ωB97M-V against r²SCAN+rVV10": {"on_each_member's_sign": {"agree": 12, "disagree": 0}, "on_each_pair's_order": {"agree": 64, "disagree": 1, "too_close_to_tell": 1}, "mean_difference": -0.118, "mean_absolute_difference_as_percent_of_the_mean_size": 2.7, "mean_absolute_difference_in_changes_between_members_as_percent_of_their_mean_size": 5.1}, "RPBE against r²SCAN+rVV10": {"on_each_member's_sign": {"agree": 12, "disagree": 0}, "on_each_pair's_order": {"agree": 65, "disagree": 0, "too_close_to_tell": 1}, "mean_difference": -2.17, "mean_absolute_difference_as_percent_of_the_mean_size": 48.4, "mean_absolute_difference_in_changes_between_members_as_percent_of_their_mean_size": 14.7}}}, {"quantity": "the energy of the whole removal from the bulk crystal, in eV", "methods_and_checks": ["A model of a step in thermal atomic layer etching. Materials and reagents are varied systematically, so this pair needn't be a known or workable etch. Each value is the energy of its equation's right side less the left, so a large positive one is a very unfavourable step. What isn't in square brackets is a gas. Each gas is the one written molecule, though some would condense or form dimers, as those of Al and Ga do strongly. Plane-wave PAW DFT, with no zero-point terms. Learned potentials proposed the structures, r²SCAN+rVV10 converged them, and any other method is a single point on those. RPBE has no dispersion term, so can put a state that dispersion binds, as it does a large adsorbed molecule, far too high. This sort missed our check against the temperatures at which chlorosilanes and TiCl₄ begin to etch fluoride powders, which tests only an order. Over 17 cases, the energy of an atom's whole removal from one flat face in r²SCAN+rVV10 put 28 of 38 like pairs (74%) in the measured order, where the mark was 75% and chance gives 50%. Those cases rest on seven slabs, and no other ligand or sort of surface was tested. With two or more ligands on the atom, one search alone can miss a far lower form. "], "members": [{"member": "Br", "note": "[Cd's share of the crystal] + 2 HBr → CdBr₂ + 2 HF.", "r²SCAN+rVV10": 1.15, "HSE06-D3(BJ)": 0.57, "rev-vdW-DF2": 0.51, "RPBE": -0.49, "ωB97M-V": 0.97}, {"member": "CH₃", "note": "[Cd's share of the crystal] + 2 CH₄ → Cd(CH₃)₂ + 2 HF.", "r²SCAN+rVV10": 4.81, "HSE06-D3(BJ)": 4.19, "rev-vdW-DF2": 3.89, "RPBE": 2.95, "ωB97M-V": 4.58}, {"member": "Cl", "note": "[Cd's share of the crystal] + 2 HCl → CdCl₂ + 2 HF.", "r²SCAN+rVV10": 1.65, "HSE06-D3(BJ)": 1.11, "rev-vdW-DF2": 0.98, "RPBE": -0.01, "ωB97M-V": 1.47}, {"member": "C₂H₅", "note": "[Cd's share of the crystal] + 2 C₂H₆ → Cd(C₂H₅)₂ + 2 HF.", "r²SCAN+rVV10": 5.02, "HSE06-D3(BJ)": 4.42, "rev-vdW-DF2": 4.09, "RPBE": 3.2, "ωB97M-V": 4.84}, {"member": "H", "note": "[Cd's share of the crystal] + 2 H₂ → CdH₂ + 2 HF.", "r²SCAN+rVV10": 3.78, "HSE06-D3(BJ)": 3.09, "rev-vdW-DF2": 2.96, "RPBE": 1.88, "ωB97M-V": 3.48}, {"member": "HCOO", "note": "[Cd's share of the crystal] + 2 HCOOH → Cd(HCOO)₂ + 2 HF.", "r²SCAN+rVV10": 2.45, "HSE06-D3(BJ)": 2.14, "rev-vdW-DF2": 1.84, "RPBE": 1.01, "ωB97M-V": 2.37}, {"member": "I", "note": "[Cd's share of the crystal] + 2 HI → CdI₂ + 2 HF.", "r²SCAN+rVV10": 0.8, "HSE06-D3(BJ)": 0.18, "rev-vdW-DF2": 0.18, "RPBE": -0.82, "ωB97M-V": 0.63}, {"member": "Me₂amd", "note": "[Cd's share of the crystal] + 2 H(Me₂amd) → Cd(Me₂amd)₂ + 2 HF.", "r²SCAN+rVV10": 3.17, "HSE06-D3(BJ)": 2.73, "rev-vdW-DF2": 2.49, "RPBE": 1.79, "ωB97M-V": 3.06}, {"member": "NMe₂", "note": "[Cd's share of the crystal] + 2 HNMe₂ → Cd(NMe₂)₂ + 2 HF.", "r²SCAN+rVV10": 4.64, "HSE06-D3(BJ)": 4.17, "rev-vdW-DF2": 3.72, "RPBE": 2.96, "ωB97M-V": 4.57}, {"member": "OCH₃", "note": "[Cd's share of the crystal] + 2 CH₃OH → Cd(OCH₃)₂ + 2 HF.", "r²SCAN+rVV10": 4.14, "HSE06-D3(BJ)": 3.76, "rev-vdW-DF2": 3.28, "RPBE": 2.39, "ωB97M-V": 4.11}, {"member": "acac", "note": "[Cd's share of the crystal] + 2 Hacac → Cd(acac)₂ + 2 HF.", "r²SCAN+rVV10": 2.49, "HSE06-D3(BJ)": 2.11, "rev-vdW-DF2": 1.99, "RPBE": 1.18, "ωB97M-V": 2.26}, {"member": "hfac", "note": "[Cd's share of the crystal] + 2 Hhfac → Cd(hfac)₂ + 2 HF.", "r²SCAN+rVV10": 2.14, "HSE06-D3(BJ)": 1.78, "rev-vdW-DF2": 1.67, "RPBE": 0.88, "ωB97M-V": 1.97}], "agreement": {"margin": 0.03, "all methods but RPBE": {"on_each_member's_sign": {"agree": 12, "disagree": 0}, "on_each_pair's_order": {"agree": 64, "disagree": 1, "too_close_to_tell": 1}}, "all methods": {"on_each_member's_sign": {"agree": 9, "disagree": 2, "too_close_to_tell": 1}, "on_each_pair's_order": {"agree": 64, "disagree": 1, "too_close_to_tell": 1}}, "HSE06-D3(BJ) against r²SCAN+rVV10": {"on_each_member's_sign": {"agree": 12, "disagree": 0}, "on_each_pair's_order": {"agree": 64, "disagree": 0, "too_close_to_tell": 2}, "mean_difference": -0.499, "mean_absolute_difference_as_percent_of_the_mean_size": 16.5, "mean_absolute_difference_in_changes_between_members_as_percent_of_their_mean_size": 8.5}, "rev-vdW-DF2 against r²SCAN+rVV10": {"on_each_member's_sign": {"agree": 12, "disagree": 0}, "on_each_pair's_order": {"agree": 66, "disagree": 0}, "mean_difference": -0.72, "mean_absolute_difference_as_percent_of_the_mean_size": 23.8, "mean_absolute_difference_in_changes_between_members_as_percent_of_their_mean_size": 11.1}, "ωB97M-V against r²SCAN+rVV10": {"on_each_member's_sign": {"agree": 12, "disagree": 0}, "on_each_pair's_order": {"agree": 64, "disagree": 1, "too_close_to_tell": 1}, "mean_difference": -0.161, "mean_absolute_difference_as_percent_of_the_mean_size": 5.3, "mean_absolute_difference_in_changes_between_members_as_percent_of_their_mean_size": 5.1}, "RPBE against r²SCAN+rVV10": {"on_each_member's_sign": {"agree": 9, "disagree": 2, "too_close_to_tell": 1}, "on_each_pair's_order": {"agree": 65, "disagree": 0, "too_close_to_tell": 1}, "mean_difference": -1.61, "mean_absolute_difference_as_percent_of_the_mean_size": 53.3, "mean_absolute_difference_in_changes_between_members_as_percent_of_their_mean_size": 14.6}}}]}